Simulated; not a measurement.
{"material": "amorphous Ge₃₀Ag₁₉Te₅₁", "nominal_atomic_percent": {"Ag": 19.0, "Ge": 30.0, "Te": 51.0}, "how_its_cells_were_made": "The learned potential PET-MAD-S 1.6 cooled 6 melts of about 100 atoms (starting temperature 900 to 1000 K) at 7.2 to 8.2 K/ps, under 1 GPa and with its pressure corrected to DFT's, to 45% of their starting temperature, and then to 300 K in a few ps. VASP, in r²SCAN+rVV10 without spin, then relaxed each glass's atoms and volume at 0 K. The melts were cooled under a load, which was chosen to bring six trial glasses near their measured densities. So fast a quench leaves more disorder than a real glass has, and the composition may really crystallise or unmix.", "cell": "Number 4 of 6. One cell's values scatter about the glass's.", "atoms_in_the_cell": {"Ag": 20, "Ge": 31, "Te": 53}, "structure": {"method": "A learned potential's quench, last relaxed in r²SCAN+rVV10 by our DFT code.", "cubic_cell_side_angstrom": 14.456, "positions_angstrom": {"Ag": [[5.1, 12.67, 1.28], [4.33, 1.44, 9.61], [7.63, 11.14, 0.98], [4.15, 8.9, 3.12], [12.75, 9.35, 5.1], [13.32, 9.55, 9.15], [10.68, 13.47, 11.93], [9.18, 13.52, 9.44], [3.31, 3.95, 10.9], [6.01, 3.79, 9.92], [13.24, 12.61, 8.82], [8.19, 12.28, 5.31], [0.16, 10.79, 0.89], [8.89, 13.58, 14.36], [8.93, 9.94, 3.7], [11.07, 4.8, 9.09], [10.93, 0.98, 2.84], [4.67, 9.9, 5.82], [4.04, 5.47, 4.61], [8.92, 3.33, 10.25]], "Ge": [[4.48, 6.57, 8.63], [12.6, 1.8, 8.26], [12.55, 8.13, 2.84], [12.89, 2.77, 12.16], [6.91, 7.91, 12.21], [6.4, 3.94, 4.75], [3.18, 6.97, 14.08], [6.36, 9.13, 14.4], [4.18, 1.05, 4.14], [0.35, 14.06, 3.88], [2.51, 10.2, 7.32], [9.09, 8.65, 7.52], [8.03, 4.78, 6.49], [9.4, 5.13, 12.26], [7.52, 0.55, 3.88], [1.09, 3.0, 7.38], [11.19, 10.41, 12.53], [7.48, 3.55, 1.06], [3.46, 14.34, 11.64], [1.43, 6.94, 1.37], [0.53, 12.08, 10.59], [11.26, 5.66, 5.41], [2.37, 8.49, 10.85], [4.86, 5.3, 0.42], [14.06, 2.52, 2.02], [0.78, 2.81, 11.01], [11.96, 4.99, 0.36], [6.43, 0.94, 12.54], [3.96, 13.66, 8.34], [11.47, 11.61, 1.65], [3.08, 2.85, 1.43]], "Te": [[7.85, 5.61, 8.94], [12.16, 5.33, 11.97], [10.44, 3.49, 6.65], [10.37, 10.49, 6.04], [0.93, 4.42, 0.52], [12.57, 12.53, 13.92], [1.11, 13.77, 12.59], [10.36, 9.17, 1.44], [9.51, 13.11, 2.56], [8.79, 2.95, 3.36], [3.04, 11.51, 9.74], [14.11, 4.46, 9.18], [7.14, 1.08, 10.03], [13.03, 1.64, 4.43], [5.48, 12.97, 12.9], [1.95, 7.31, 3.88], [2.0, 13.96, 6.5], [3.79, 9.58, 13.52], [6.1, 7.24, 1.8], [8.61, 11.4, 12.72], [1.99, 7.71, 8.28], [8.6, 1.78, 13.72], [0.59, 0.86, 9.15], [5.99, 1.54, 6.01], [4.09, 2.22, 12.96], [2.59, 3.17, 4.17], [5.96, 12.08, 7.17], [3.65, 3.77, 8.1], [1.27, 0.55, 1.42], [1.79, 6.12, 12.0], [6.3, 10.85, 3.49], [8.97, 6.98, 5.26], [7.26, 11.28, 9.51], [5.45, 7.23, 6.2], [13.46, 11.71, 3.33], [11.37, 7.57, 8.7], [2.9, 10.89, 1.36], [11.93, 2.22, 0.28], [12.06, 13.9, 6.64], [12.5, 5.4, 3.15], [14.41, 10.81, 6.94], [3.58, 12.96, 4.45], [5.58, 0.9, 1.91], [9.47, 7.76, 11.61], [9.34, 5.57, 0.53], [13.76, 8.12, 0.46], [9.34, 0.0, 6.8], [11.1, 1.5, 10.61], [6.12, 5.4, 12.45], [0.04, 9.66, 11.65], [13.14, 6.98, 6.58], [10.98, 11.39, 9.94], [5.63, 8.87, 10.09]]}}, "density": {"method": "The volume that VASP's r²SCAN+rVV10 gave after the learned potential's quench.", "known_error": "It was about 4% under the measured density in 32 chalcogenide glasses and films.", "g_per_cm3": 6.14}, "thermal_conductivity": {"method": "Calculated by the harmonic theory of Allen and Feldman, in r²SCAN+rVV10 without spin, by our plane-wave PAW DFT code. That relaxed the cell's atoms again at its volume, to 0.003 eV/Å, and found its force constants by perturbation theory, at 420 eV and Γ. They were interpolated to 4×4×4 wavevectors. The long-ranged forces of the Born charges are left out in this cell, where the filled and empty levels at that k-point, which may be a defect's, lie within 0.5 eV, and the levels there are smeared by 0.05 eV. A mode's diffusivity sums its couplings to the others by the heat flux, and we gave that sum's delta function a Gaussian's standard deviation of 0.3 meV, which is four spacings of the lower half of the modes. The modes have Bose–Einstein statistics, and the structure is frozen at every temperature. Anharmonicity, the long free paths of sound waves, any electrons' heat and a film's interfaces are left out.", "known_error": "It usually reads low, and it failed its check on changes. For about 35 chalcogenide glasses and films at room temperature, it gave a median of about 0.75 of the measured value, and 0.6 to 1.15 for eight in ten. Most bulk selenides read about 0.7, as did Ge₂Sb₂Te₅, the best-measured film, while one laboratory's films and two Te-rich glasses mostly read high. It followed the changes among bulk Ge–Ga–Se glasses, but among like tellurides it did worse than assuming none. Other temperatures are unchecked, and many such glasses soften or crystallise below 600 K.", "at_300_k_w_per_m_k": 0.159, "along_x_y_and_z_at_300_k_w_per_m_k": [0.164, 0.156, 0.156], "by_temperature_w_per_m_k": {"100 K": 0.149, "150 K": 0.155, "200 K": 0.157, "250 K": 0.158, "300 K": 0.159, "400 K": 0.159, "500 K": 0.16, "600 K": 0.16}}, "run_times": ["r²SCAN+rVV10 relaxation, perturbation theory and Allen–Feldman sums in our DFT code (104 atoms): 3,812 s on 16 vCPUs (AMD EPYC)."]}